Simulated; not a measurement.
{"material": "amorphous SiO₂/largely crystalline HfO₂ with an oxide layer of Y, at 3.6×10¹⁴ cations/cm²", "family": "thinner and thicker dipole layers between amorphous silica and largely crystalline hafnia", "design": {"dopant": "Y", "codopant": null, "share": 50, "cations": 4}, "added_cations_1e14_per_cm2": {"Y": 3.63}, "method": "Learned potentials made this structure. NEP89 quenched the two films, and PET-MAD relaxed them, and then, with every mass set to 25 u, melted the middle of the stack at 5000 K, held it at 3200 K for 4.5 ps, cooled it to 1400 K in 9 ps and then to 100 K, and relaxed it. r²SCAN at 500 eV (PAW, Γ point, dipole correction) then relaxed it for up to 12 steps, towards 0.12 eV/Å. Atoms tagged 0 stayed where the potentials put them, and those tagged 2 moved as one body. The undoped stacks' and crystalline oxides' values were calculated beforehand in the DFT code, with the same PAW files. A threshold shift is the vacuum step of a blank, which is the same stack with a layer of HfO₂, less this stack's. The blank's layer has as many cations as this one. What HSE06 adds to the blank is taken from a blank with eight. No cell was tested for whether bonds still join the silica to the hafnia.", "check_against_measurements": "At this dose the method failed its check. With La, Al and Y, mean shifts from the blank were 0.165 V off, where predicting no shift gives 0.166, though the three came out in the measured order. From the stack with no layer, which wasn't the check's zero, they were 0.05 V off. The measured values were interpolated or scaled from other doses, and the other elements and quantities are unchecked at this one. Measured with Y alone, in other stacks: −0.14 V for 0.1 nm of its oxide, and −0.22 V for 0.7 nm (Zheng et al., IEEE Transactions on Electron Devices, 2022).", "limits": "There is no silicon channel, gate metal or fixed charge, and the layer was put at the interface by hand. The potentials have no explicit long-range electrostatics. PET-MAD's energies favour large dipoles more than r²SCAN's do, so it probably exaggerates differences between layers. The slab's free faces can set its gap. The melt's height is fixed by an assumed volume for each oxide, which the added thickness mostly repeats.", "note": "This is one small glass. Its step scatters from glass to glass by 0.6 to 1.2 V, depending on the layer, so only the mean of many is a prediction. A state's shares are as the DFT code divides it among the atoms, and another division would give other shares.", "zero_of_the_shifts": "The blank only adds HfO₂ to HfO₂, which should shift nothing, yet its vacuum step lies 0.21 ± 0.05 V from that of the stack with no layer, for an unknown cause. So the zero of these shifts is unsure by about that much, and those from the blank were mostly more negative than the measured ones. This layer's mean shift is negative from the blank and positive from the stack with no layer, so the calculation doesn't show which way it moves a threshold.", "threshold_shift_of_all_cells_V": {"mean": -0.165, "standard_error": 0.071, "cells": 128, "mean_from_the_stack_with_no_layer": 0.048}, "r2SCAN": {"vacuum_step_hafnia_less_silica_eV": -2.091, "slab_gap_eV": 3.415, "highest_filled_state_shares": {"Si": 0.06, "O": 0.94, "Hf": 0.0, "Y": 0.0}, "lowest_empty_state_shares": {"Si": 0.0, "O": 0.4, "Hf": 0.6, "Y": 0.0}, "threshold_shift_V": 0.651, "largest_force_left_eV_per_angstrom": 0.074, "dopants": {"Y": {"effective_coordination_number": 4.78, "oxygen_bond_angstrom": 2.241, "share_of_its_oxygens_on_Si": 0.38, "share_of_its_oxygens_on_Hf": 0.71}}, "Si_O_Si_bridges": 43, "oxygens_on_one_Si": 9, "O_O_bonds": 0}, "structure_from_the_learned_potentials": {"cell_angstrom": [10.5, 10.5, 28.0], "elements": "Si Si Si O O Si O Si O O O O O Si O Si O Si O O O Si O O Si O O O O O Si Si Si O Si Si O Si O O O O Si O Si O O O O O Si Si O O O Si Si O O O Si O O Si O O O O O O O O O O Hf O Hf Hf Hf O O Hf O O O O O O Hf Hf O Hf Hf O O Hf Hf O O Hf Hf Hf O O O Hf O Hf O Hf Hf O O O O O Hf O O Hf O O O O O O O O O O Hf O O O O O Hf O O Hf O O O Hf Y O Y O O O Y O O Y", "tags": "0111111110000101010111011111001000110011111001111100000000010000100101112111222211211221122121221212212121112212111211221111212112112221212222211111111111", "positions_angstrom": [[6.223, 4.49, 6.611], [6.014, 4.241, 9.732], [8.473, 2.644, 10.815], [3.409, 3.198, 13.061], [6.51, 7.816, 11.431], [1.356, 5.68, 10.578], [0.96, 5.102, 9.139], [9.435, 7.189, 11.514], [0.095, 6.063, 11.506], [4.187, 0.811, 5.961], [7.568, 8.087, 6.063], [6.368, 3.982, 8.139], [7.666, 4.291, 5.864], [4.484, 6.263, 13.714], [9.73, 7.758, 7.544], [5.368, 0.184, 11.672], [4.166, 2.169, 8.155], [0.532, 9.634, 12.58], [9.373, 4.705, 7.798], [8.884, 2.445, 12.333], [4.501, 9.428, 12.257], [3.316, 9.071, 13.306], [4.89, 8.663, 6.416], [8.539, 7.04, 10.145], [7.07, 7.6, 12.951], [6.115, 5.818, 9.944], [8.504, 6.838, 12.797], [0.669, 0.646, 12.095], [3.679, 10.112, 8.254], [10.27, 10.38, 7.271], [7.434, 0.112, 9.446], [9.988, 9.17, 8.285], [6.169, 7.696, 6.872], [6.127, 0.39, 8.436], [6.908, 7.202, 9.94], [3.646, 4.17, 11.776], [9.416, 6.224, 5.514], [9.2, 7.764, 6.009], [9.817, 3.429, 10.219], [2.068, 4.4, 11.31], [3.789, 7.669, 14.025], [1.95, 8.815, 12.499], [2.09, 7.89, 8.895], [8.571, 9.499, 8.962], [10.389, 3.931, 8.81], [6.13, 6.405, 13.629], [8.315, 1.429, 9.746], [7.143, 3.535, 10.634], [2.157, 7.061, 10.286], [6.725, 10.238, 10.864], [9.216, 4.729, 6.168], [3.746, 9.859, 6.634], [6.428, 7.874, 8.495], [5.076, 3.48, 6.006], [2.205, 9.547, 6.094], [0.645, 10.102, 5.938], [0.906, 2.618, 6.269], [0.977, 9.071, 8.905], [0.717, 1.18, 5.466], [4.589, 3.825, 10.49], [3.995, 2.358, 6.535], [5.842, 6.102, 6.573], [2.51, 2.918, 6.143], [4.596, 0.791, 8.917], [4.44, 0.882, 10.504], [0.59, 2.769, 7.889], [10.373, 3.712, 5.592], [2.934, 7.447, 7.724], [10.183, 8.895, 5.243], [6.328, 4.864, 17.454], [5.666, 1.136, 12.898], [4.044, 5.664, 12.291], [9.75, 4.697, 20.935], [7.22, 8.754, 14.063], [10.497, 4.15, 16.384], [2.454, 10.452, 17.091], [1.001, 0.562, 21.228], [6.25, 8.47, 22.325], [2.746, 3.223, 22.327], [6.25, 9.944, 20.936], [8.154, 0.567, 19.114], [9.949, 1.515, 18.536], [6.249, 1.971, 20.742], [6.34, 2.793, 15.249], [4.736, 5.658, 19.183], [4.498, 1.927, 22.7], [1.0, 1.932, 22.7], [4.342, 0.387, 19.034], [6.309, 0.22, 18.43], [9.749, 3.225, 22.327], [2.751, 9.947, 20.941], [9.873, 7.04, 18.437], [6.246, 3.222, 22.327], [0.156, 9.608, 14.191], [1.0, 7.18, 22.701], [9.753, 8.474, 22.329], [7.629, 8.777, 16.11], [2.75, 1.974, 20.742], [8.755, 3.697, 15.342], [4.499, 0.56, 21.227], [4.497, 5.808, 21.22], [7.909, 2.13, 16.299], [6.253, 7.22, 20.738], [7.978, 6.297, 19.091], [7.995, 1.927, 22.698], [1.086, 0.204, 15.527], [0.808, 5.701, 19.176], [2.763, 1.861, 18.113], [8.0, 7.177, 22.694], [0.999, 5.813, 21.224], [6.169, 6.886, 18.312], [0.996, 4.374, 22.754], [4.34, 5.159, 14.89], [1.189, 0.533, 19.151], [9.729, 0.827, 16.567], [4.498, 4.368, 22.748], [2.746, 3.755, 15.02], [6.71, 7.043, 16.308], [9.756, 1.976, 20.744], [2.75, 8.472, 22.327], [3.941, 3.305, 18.718], [1.289, 1.903, 14.722], [10.004, 8.696, 11.692], [6.733, 0.197, 16.289], [7.998, 4.369, 22.75], [6.447, 2.164, 17.848], [9.752, 9.946, 20.94], [3.513, 2.279, 16.205], [9.241, 8.461, 17.116], [6.249, 4.694, 20.935], [2.716, 9.232, 18.68], [8.977, 3.08, 17.79], [4.501, 7.175, 22.694], [2.748, 7.224, 20.74], [9.76, 7.226, 20.741], [0.865, 4.275, 14.459], [7.998, 5.809, 21.223], [1.002, 2.698, 17.726], [2.746, 4.696, 20.938], [7.999, 0.558, 21.227], [4.502, 9.617, 22.752], [7.998, 9.618, 22.753], [1.002, 9.622, 22.757], [5.782, 3.722, 18.923], [2.691, 6.018, 18.268], [6.705, 8.842, 18.064], [0.47, 2.683, 12.75], [1.28, 8.022, 18.271], [9.828, 5.849, 16.879], [2.089, 4.814, 16.606], [6.809, 4.948, 15.34], [3.114, 10.201, 14.46], [4.09, 7.925, 18.16], [4.986, 1.117, 14.864]]}, "structure_after_r2SCAN": {"cell_angstrom": [10.5, 10.5, 28.0], "elements": "Si Si Si O O Si O Si O O O O O Si O Si O Si O O O Si O O Si O O O O O Si Si Si O Si Si O Si O O O O Si O Si O O O O O Si Si O O O Si Si O O O Si O O Si O O O O O O O O O O Hf O Hf Hf Hf O O Hf O O O O O O Hf Hf O Hf Hf O O Hf Hf O O Hf Hf Hf O O O Hf O Hf O Hf Hf O O O O O Hf O O Hf O O O O O O O O O O Hf O O O O O Hf O O Hf O O O Hf Y O Y O O O Y O O Y", "tags": "0111111110000101010111011111001000110011111001111100000000010000100101112111222211211221122121221212212121112212111211221111212112112221212222211111111111", "positions_angstrom": [[6.223, 4.49, 6.611], [6.061, 4.248, 9.713], [8.484, 2.611, 10.769], [3.553, 3.224, 12.932], [6.622, 7.936, 11.278], [1.391, 5.68, 10.53], [0.958, 5.109, 9.106], [9.493, 7.17, 11.441], [0.148, 6.04, 11.492], [4.187, 0.811, 5.961], [7.568, 8.087, 6.063], [6.368, 3.982, 8.139], [7.666, 4.291, 5.864], [4.492, 6.343, 13.545], [9.73, 7.758, 7.544], [5.459, 0.254, 11.628], [4.166, 2.169, 8.155], [0.615, 9.686, 12.338], [9.373, 4.705, 7.798], [8.898, 2.37, 12.277], [4.702, 9.451, 12.264], [3.375, 9.127, 13.135], [4.89, 8.663, 6.416], [8.618, 6.972, 10.067], [7.127, 7.729, 12.801], [6.199, 5.812, 9.968], [8.523, 6.866, 12.716], [0.668, 0.691, 11.826], [3.679, 10.112, 8.254], [10.27, 10.38, 7.271], [7.469, 0.155, 9.394], [9.988, 9.17, 8.285], [6.169, 7.696, 6.872], [6.127, 0.39, 8.436], [6.992, 7.192, 9.872], [3.702, 4.199, 11.657], [9.416, 6.224, 5.514], [9.2, 7.764, 6.009], [9.839, 3.44, 10.235], [2.112, 4.388, 11.23], [3.691, 7.691, 13.865], [2.087, 8.972, 12.19], [2.092, 7.892, 8.848], [8.571, 9.499, 8.962], [10.389, 3.931, 8.81], [6.114, 6.599, 13.457], [8.363, 1.483, 9.605], [7.158, 3.511, 10.629], [2.191, 7.053, 10.232], [6.83, 10.363, 10.852], [9.216, 4.729, 6.168], [3.746, 9.859, 6.634], [6.428, 7.874, 8.495], [5.076, 3.48, 6.006], [2.205, 9.547, 6.094], [0.645, 10.102, 5.938], [0.906, 2.618, 6.269], [0.977, 9.071, 8.905], [0.717, 1.18, 5.466], [4.616, 3.829, 10.378], [3.995, 2.358, 6.535], [5.842, 6.102, 6.573], [2.51, 2.918, 6.143], [4.596, 0.791, 8.917], [4.438, 0.864, 10.499], [0.59, 2.769, 7.889], [10.373, 3.712, 5.592], [2.883, 7.415, 7.653], [10.183, 8.895, 5.243], [6.464, 4.978, 17.118], [5.747, 1.286, 12.777], [4.077, 5.712, 12.127], [9.888, 4.804, 20.603], [7.344, 8.924, 13.838], [10.587, 4.282, 16.138], [2.603, 10.564, 16.82], [1.139, 0.669, 20.896], [6.388, 8.578, 21.993], [2.884, 3.331, 21.996], [6.388, 10.051, 20.604], [8.283, 0.671, 18.803], [10.069, 1.609, 18.206], [6.387, 2.079, 20.411], [6.436, 2.919, 14.983], [4.881, 5.777, 18.851], [4.636, 2.034, 22.368], [1.138, 2.039, 22.368], [4.472, 0.496, 18.725], [6.44, 0.329, 18.128], [9.888, 3.333, 21.996], [2.889, 10.054, 20.61], [10.018, 7.156, 18.117], [6.385, 3.33, 21.995], [0.291, 9.639, 13.955], [1.138, 7.287, 22.369], [9.891, 8.582, 21.997], [7.824, 8.915, 15.857], [2.888, 2.082, 20.41], [8.87, 3.809, 15.042], [4.638, 0.667, 20.895], [4.635, 5.916, 20.889], [8.024, 2.245, 15.976], [6.391, 7.328, 20.406], [8.119, 6.406, 18.776], [8.134, 2.035, 22.367], [1.219, 0.263, 15.267], [0.946, 5.798, 18.839], [2.875, 1.968, 17.88], [8.139, 7.284, 22.362], [1.137, 5.921, 20.893], [6.327, 6.995, 17.977], [1.134, 4.481, 22.422], [4.405, 5.23, 14.706], [1.308, 0.631, 18.839], [9.822, 0.935, 16.258], [4.636, 4.476, 22.417], [2.811, 3.806, 14.804], [6.952, 7.159, 16.009], [9.894, 2.084, 20.412], [2.888, 8.58, 21.995], [4.099, 3.4, 18.446], [1.441, 1.944, 14.451], [10.078, 8.674, 11.545], [6.847, 0.306, 16.015], [8.136, 4.477, 22.418], [6.58, 2.265, 17.546], [9.89, 10.054, 20.609], [3.624, 2.387, 16.002], [9.453, 8.636, 16.855], [6.387, 4.801, 20.603], [2.871, 9.328, 18.376], [9.091, 3.186, 17.49], [4.639, 7.282, 22.362], [2.886, 7.331, 20.409], [9.898, 7.333, 20.41], [0.937, 4.303, 14.214], [8.136, 5.916, 20.891], [1.118, 2.798, 17.448], [2.885, 4.804, 20.607], [8.137, 0.666, 20.896], [4.64, 9.724, 22.42], [8.136, 9.726, 22.421], [1.14, 9.73, 22.426], [5.93, 3.839, 18.593], [2.835, 6.157, 17.932], [6.874, 8.95, 17.764], [0.501, 2.722, 12.527], [1.451, 8.109, 17.952], [9.888, 5.992, 16.554], [2.147, 4.929, 16.339], [6.964, 5.057, 15.012], [3.16, 10.258, 14.272], [4.256, 8.055, 17.829], [5.062, 1.223, 14.709]]}, "run_times": ["melt and quench of 2 cells with the learned potential PET-MAD, 64 runs (154 atoms): 2,004 to 4,438 s each on 4 vCPUs (AMD EPYC, Intel Xeon).", "r²SCAN relaxation, 128 runs (154 atoms): 98 to 738 s each on 16 vCPUs (AMD EPYC, Intel Xeon).", "HSE06 single point, 4 runs (154 atoms): 364 to 607 s each on 16 vCPUs (AMD EPYC)."]}